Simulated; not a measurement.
{"step": "HN(CH3)2* → CH3NHCH2* + H*", "face": "Ir(111)", "about": "Part of a network of reactions for the thermal atomic layer deposition of Ir on itself. The slab was cut from the crystal at rev-vdW-DF2's lattice (a = 3.859 Å), and is 11.1 Å thick, with its lowest 67% of atoms held. In rev-vdW-DF2's tests of this slab with Cl, CO and an adatom, a finer k-mesh than the energies' moved an energy of adsorption by up to 0.02 eV (1.0%), a wider cell (where the site was the same) by 0.05 eV (2.3%), and more held layers by 0.06 eV (2.9%), where the percentages are of those energies' mean size.", "method": "Plane-wave PAW DFT in our DFT code. rev-vdW-DF2 made the structures and vibrations, from starts that learned potentials proposed, and r²SCAN+rVV10, optB88-vdW and RPBE are single points on those structures. optB88-vdW is close kin to rev-vdW-DF2, so their agreement shows little, and RPBE has no dispersion, so it binds large fragments too weakly. A star marks what is adsorbed. Each fragment is alone in its cell on a clean face, where a film that grows is crowded and rough. Energies are electronic, with no zero-point energy unless they say so. The slab is Ir96, with its lowest 64 atoms held, in a cell of 1.03 nm² by 27.5 Å, with a dipole correction. Its k-mesh is 2×2 shifted for structures and 3×3 shifted for energies, which are extrapolated from a Gaussian smearing of 0.2 eV. Each energy had a search for lower electronic states. rev-vdW-DF2's also tested for a magnet, and the other methods have spin only where it found one. Wavenumbers are with the slab held still, so by the reduced mass the stretch of a bond to one of its atoms is too low, by up to about half where that atom is much the lighter. Reactants and products are each at their lowest found, and apart, from runs that aren't among those timed here. Free molecules and solids were relaxed in rev-vdW-DF2 too, in cells and meshes of their own, and each method has one cutoff for them and the slab. Atoms count as bonded within 1.22 times the sum of their covalent radii plus 0.1 Å, and hollows of different stacking aren't told apart.", "search": "The learned potential PET-MAD began 18 scans and 40 guesses with the bonds half made, and refined the lowest, which it also tried at 24 other places. Another learned potential climbed from 32 copies of the lowest tops. DFT tried 2 of the lowest paths, and a lower one may exist. Moves between sites and conformers are taken to be faster than the step. One calculator jumped between all these structures, which is the likely cause of any warning on its trajectory's energy.", "known_errors": ["Against 15 barriers of small molecules on Ru, Rh, Ir and NiAl, derived from measurements (three are those of functionals that match molecular beams, one of them RPBE), the mean absolute error was 0.41 eV (46% of the mean size) in rev-vdW-DF2, 0.50 (55%) in r²SCAN+rVV10, 0.35 (39%) in optB88-vdW and 0.16 (18%) in RPBE. On average rev-vdW-DF2 put the 7 from the gas 0.56 eV (77%) too low, the 5 splittings on the surface 0.29 eV (31%) too low and the 3 recombinations 0.28 eV (22%) too high. In rev-vdW-DF2, 29 differences between them of over 0.2 eV (0.87 on average) were 58% off, and 86% had the right sign. So rev-vdW-DF2 missed our pass mark (0.2 eV and 25%, with differences under 50% off and 85% right in sign). RPBE met it. Trends between faces are barely tested. No measured case had a halogen, a precursor or a large ligand, or was on Mo or a silicide.", "A random 162 steps were searched again on PET-MAD alone, about three times as hard and from another seed. In rev-vdW-DF2 its top was over 0.1 eV lower (about 14% of a typical barrier) in 24, and that much higher in 11. Only 10 of the lower ones were converged saddles that lead to the products, and those were at most 0.5 eV lower.", "As a test of the program alone, VASP made r²SCAN+rVV10 single points on the same structures for 1099 steps of smaller fragments without spin. Its barriers differed from our DFT code's by a mean 0.004 eV (0.6% of their mean size), and by at most 0.03."], "outcome": "The top is a saddle that was converged on DFT's forces, with a negative curvature along its mode. DFT relaxations from its two sides gave the structures before and after it. Those could stop at 0.05 eV/Å, so either may be a shelf and no true minimum.", "top_above_the_reactants_eV": {"rev-vdW-DF2": 0.77, "r²SCAN+rVV10": 0.73, "optB88-vdW": 0.88, "RPBE": 0.91, "range": "0.18 eV, 22% of their mean size (0.15 eV without RPBE)"}, "top_above_the_free_molecule_eV": {"rev-vdW-DF2": -0.79, "r²SCAN+rVV10": -1.08, "optB88-vdW": -0.7, "RPBE": 0.37, "range": "1.45 eV, 197% of their mean size (0.38 eV without RPBE)", "signs": "differ, but only by RPBE's"}, "reaction_energy_eV": {"rev-vdW-DF2": -0.26, "r²SCAN+rVV10": -0.35, "optB88-vdW": -0.2, "RPBE": -0.12, "range": "0.23 eV, 99% of their mean size (0.15 eV without RPBE)", "signs": "agree"}, "rates": {"about": "By transition-state theory, at kT/h over the highest in free energy of the top and the two sides, with no tunnelling, diffusion or count of equivalent paths. Where two fragments meet, a constant is per site, and is to be multiplied by both coverages. The adsorbate's atoms vibrate harmonically on a rigid slab, with imaginary modes and those under 50 cm⁻¹ raised to that, which understates the entropy of what is loosely bound.", "°C": [200, 300, 400], "forward": {"rev-vdW-DF2_zero_point_change_to_the_top_eV": -0.15, "rev-vdW-DF2_prefactor_over_the_top_at_300_°C_per_s": "2.4e+12", "log10_rate_constant_per_s": {"rev-vdW-DF2": [5.7, 6.9, 7.8], "r²SCAN+rVV10": [6.1, 7.3, 8.1], "optB88-vdW": [4.5, 5.9, 6.9], "RPBE": [4.2, 5.7, 6.7], "range": [1.9, 1.6, 1.4], "range_without_RPBE": [1.6, 1.4, 1.2]}}, "backward": {"rev-vdW-DF2_zero_point_change_to_the_top_eV": -0.03, "rev-vdW-DF2_prefactor_over_the_top_at_300_°C_per_s": "7.9e+12", "log10_rate_constant_per_s": {"rev-vdW-DF2": [2.2, 4.1, 5.4], "r²SCAN+rVV10": [1.7, 3.7, 5.1], "optB88-vdW": [1.6, 3.6, 5.0], "RPBE": [2.2, 4.1, 5.4], "range": [0.6, 0.5, 0.4], "range_without_RPBE": [0.6, 0.5, 0.4]}}, "from_the_gas": {"about": "Of an ideal gas that is trapped at every collision, and then either leaves or takes this step, on 15 sites a nm².", "collisions_per_site_and_s_at_10_Pa": [12000.0, 11000.0, 10000.0], "log10_chance_per_collision": {"rev-vdW-DF2": [0.0, 0.0, 0.0], "r²SCAN+rVV10": [0.0, 0.0, 0.0], "optB88-vdW": [0.0, 0.0, -0.1], "RPBE": [-8.4, -7.8, -7.2], "range": [8.4, 7.8, 7.2], "range_without_RPBE": [0.0, 0.0, 0.1]}}}, "in_rev-vdW-DF2": {"apart": {"HN(CH3)2*": "N to 1 Ir", "CH3NHCH2*": "C to 1 Ir; N to 1 Ir", "H*": "H to 1 Ir"}, "along_the_path": {"before": {"eV_against_the_top_on_the_structures_mesh": -0.78, "parting_C7–H9_Å": 1.1, "bonded": "N to 1 Ir"}, "top": {"eV_against_the_top_on_the_structures_mesh": 0.0, "parting_C7–H9_Å": 1.42, "bonded": "N to 1 Ir; C to 1 Ir; H to 1 Ir"}, "after": {"eV_against_the_top_on_the_structures_mesh": -0.88, "parting_C7–H9_Å": 2.62, "bonded": "N to 1 Ir; C to 1 Ir; H to 3 Ir"}}, "at_the_top": {"bonds_to_the_slab_Å": {"N5–Ir(s)": [2.16], "C7–Ir(s)": [2.29], "H9–Ir(s)": [1.65]}, "own_bonds_Å": {"C1–N5": 1.48, "N5–C7": 1.48}, "bader_charge_e": 0.22, "bader_charges_e": {"C1": 0.29, "N5": -0.92, "C7": 0.17}, "work_function_eV": {"clean": 5.75, "with_it": 4.36}, "d_band_centre_of_the_bonded_atoms_when_clean_eV": -2.13, "largest_move_of_a_slab_atom_Å": 0.14, "wavenumbers_cm-1": "786i 86 138 158 248 266 314 357 409 605 815 884 990 1018 1064 1129 1194 1227 1375 1388 1407 1432 1435 2002 2889 2930 3014 3021 3043 3282", "structure_Å": "C1 0.00 0.00 3.13; H2 -0.90 0.58 2.88; H3 0.33 0.23 4.16; H4 -0.23 -1.07 3.03; N5 1.07 0.34 2.16; H6 1.88 -0.28 2.32; C7 1.53 1.74 2.29; H8 0.67 2.41 2.41; H9 2.73 2.14 1.64; H10 2.16 1.84 3.20; Ir(s) 0.70 -0.06 0.07; Ir(s) 2.06 2.30 0.14"}}, "notes": ["No barrier was sought between the gas and its adsorbed state."], "run_times": ["a search for a fragment's poses with the learned potential PET-MAD (106 atoms): 794 s on 16 vCPUs (AMD EPYC).", "a search for a step's saddles with the learned potential PET-MAD (106 atoms): 1,946 s on 16 vCPUs (Intel Xeon).", "rev-vdW-DF2 search for a saddle and its ends in our DFT code, with the learned potential PET-MAD choosing the steps (106 atoms): 1,230 s on 16 vCPUs (Intel Xeon).", "rev-vdW-DF2 relaxation of a slab in our DFT code (96 atoms): 58 s on 16 vCPUs (AMD EPYC).", "rev-vdW-DF2 single point on a slab in our DFT code, with a search for lower electronic states, 3 runs (96 to 106 atoms): 30 to 695 s each on 16 vCPUs (AMD EPYC, Intel Xeon).", "r²SCAN+rVV10 single point on a slab in our DFT code, with a search for lower electronic states, 2 runs (96 to 106 atoms): 206 to 301 s each on 16 vCPUs (AMD EPYC).", "optB88-vdW single point on a slab in our DFT code, with a search for lower electronic states, 2 runs (96 to 106 atoms): 52 to 120 s each on 16 vCPUs (AMD EPYC, Intel Xeon).", "RPBE single point on a slab in our DFT code, with a search for lower electronic states, 2 runs (96 to 106 atoms): 39 to 140 s each on 16 vCPUs (AMD EPYC, Intel Xeon).", "searches for saddles and their ends with a learned potential, and not DFT (106 atoms): 5 s on one shared H100.", "rev-vdW-DF2 force constants of an adsorbate by finite differences in our DFT code, 2 runs (106 atoms): 860 to 877 s each on 16 vCPUs (AMD EPYC)."]}